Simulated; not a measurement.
{"formula": "Bi2Ti4O11", "space_group": "C2/c", "property": "point defect", "of": {"defect": "Nb on Ti's site", "site": ["Ti", "8f", 0.0522, 0.2508, 0.6403]}, "method": {"name": "HSE06 supercell at one k-point, with the atoms held where r²SCAN left them after a search in PBEsol, and corrected for its size", "program": "VASP 6.6.1, with our DFT code for the band gap and the permittivities, and pydefect 0.10.1 for the correction"}, "notes": ["Charges from +1 to −1 were calculated, in a supercell of 102 atoms whose images lie 9.3 Å apart. There, at one mean-value k-point, away from Γ, VASP relaxed twelve defect structures with PBEsol, and then, with r²SCAN, the best at each charge that the defect held. A relaxation stops, often at its first step in the second functional, once it is predicted to gain under 4 meV more in the first or 8 meV in the second, and that gain is counted. One that runs out of steps may have up to 50 meV left. The size correction (after Kumagai and Oba) uses a static permittivity of 28 to 72 by axis. Of two sites it is on the one that is lowest at a charge of +1, by 0.11 eV in PBEsol. Its other charges were started only there, and on another site its levels may differ.", "Each charge's spin was chosen at a k-point that splits degenerate levels, and in PBEsol unless another came close there, so a higher one may be the true one. Only the nearest neighbours are listed, so longer bonds may be left out."], "caution": "Some of these results are doubtful; see the notes after them.", "values": {"host_band_gap_eV": 3.6, "stable_charges": [1, -1], "further_charges_may_be_stable": true, "transition_levels": [{"charges": "+1/-1", "above_valence_band_eV": 3.51, "below_conduction_band_eV": 0.09}]}, "structure": {"cell": {"a": 14.673, "b": 3.805, "c": 15, "beta": 93.01}, "sites": [["Bi", "8f", 0.1788, 0.1717, 0.3197], ["Ti", "8f", 0.0522, 0.2508, 0.6403], ["Ti", "8f", 0.1464, 0.26, 0.0171], ["O", "4e", 0, 0.7718, 0.25], ["O", "8f", 0.054, 0.2496, 0.9254], ["O", "8f", 0.0786, 0.2519, 0.1285], ["O", "8f", 0.1376, 0.2469, 0.5345], ["O", "8f", 0.1839, 0.259, 0.7228], ["O", "8f", 0.2308, 0.2335, 0.9171]], "relaxed_in": "r²SCAN", "starting_structure": "a measured one from the Crystallography Open Database"}, "ground_state": {"method": "r²SCAN", "program": "our DFT code", "energy_above_hull_meV_per_atom": 0, "magnetic_order": "none"}, "notes_on_the_results": {"notes": ["VASP then ran HSE06 on four of the defect's structures and on the perfect cell, with the atoms held. Those are the states that were stable in r²SCAN or might become so, with any other spin that lay lowest in PBEsol but that neither of the two could hold, and the hybrid hasn't tested any other charge. The valence-band top is the perfect cell's highest level, moved by r²SCAN's step from its k-point to the true top, and the gap of 3.6 eV is HSE06's by our DFT code. These values leave out spin–orbit coupling, which hardly changes the ground state's gap.", "As the Fermi level rises through the gap, the defect's charge goes from +1 to −1. (+1/−1) lies 3.51 eV above the valence-band top and 0.09 eV below the conduction-band bottom. It takes more than one electron at once, but there the charge 0 lies 0.06 eV higher, so near that a negative U isn't shown.", "Counting from the valence-band top, the study from r²SCAN's energies, in the same gap, has (+1/−1) at 3.36 eV.", "At a charge of +1, it has 6 O at 1.86 to 2.24 Å, where Ti had 6 O at 1.80 to 2.24 Å. At a charge of −1, it has 5 O at 1.85 to 2.14 Å, where Ti had 5 O at 1.80 to 2.07 Å.", "Where Nb has a partly filled d or f shell, its levels are less sure, since its structures and spins come from semilocal functionals, and a hybrid too can misplace such a shell. At a charge of −1 the extra electrons spread widely from each of the search's usual starting structures that settled in PBEsol, whose conduction band lies too low. So four distorted starting structures were relaxed again at a k-point where that band lies 0.05 eV higher. The lowest structure that kept those electrons localised was relaxed in r²SCAN at the usual k-point, and kept them there too.", "The level (+1/−1) lies so near the conduction-band bottom that the charge −1 may not be stable. In such a compound of Bi and Ti, HSE06's gap may be too wide as well as too narrow, and the levels' depths err with it.", "The remaining notes are on the crystal's structure and ground state.", "Without spin–orbit coupling, a wide gap in r²SCAN of an oxide of Bi is typically within about 10% of the measured edge of absorption."], "on_the_method": {"known_error": "Twenty donors' levels were 0.13 eV from measured ones on average, but the eight deeper than 0.1 eV were 0.3 off and the worst 1.2."}}, "run_times": {"this_property": ["Our DFT code, r²SCAN single point (34 atoms, 24 k-points): 19 s on 4 vCPUs (AMD EPYC).", "Our DFT code, HSE06 single point with band energies (34 atoms, 24 k-points, bands at 3 k-points): 5.1 min on 16 vCPUs (AMD EPYC).", "Our DFT code, r²SCAN single point with band energies (34 atoms, 54 k-points, bands at 4 k-points): 12 s on 16 vCPUs (AMD EPYC).", "Our DFT code, r²SCAN DFPT Γ-point phonons, permittivity and Born charges with their ground state (34 atoms, 48 k-points, further k-points of its own for the field's response): 2.9 min on 16 vCPUs (AMD EPYC).", "Our DFT code, r²SCAN DFPT Γ-point phonons with their ground state (34 atoms, 150 k-points): 6.1 min on 16 vCPUs (AMD EPYC).", "pydefect, finite-size charge corrections, 22 runs: 2 to 7 s each on 4 vCPUs, summing to 71 s.", "Its runs, timed or not, include those on the perfect crystal, and the semilocal search for the defect's structures."]}}